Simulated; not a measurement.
{"formula": "RbAuSe", "space_group": "Cmcm", "property": "point defect", "of": {"defect": "interstitial H"}, "method": {"name": "HSE06 supercell at one k-point, with the atoms held where r²SCAN+rVV10 left them after a search in PBEsol, and corrected for its size", "program": "VASP 6.6.1, with our DFT code for the band gap and the permittivities, and pydefect 0.10.1 for the correction", "known_error": "Hydrogen's levels were 0.09 eV from measured ones on average in eight semiconductors."}, "notes": ["Charges from +1 to −1 were calculated, in a supercell of 48 atoms whose images lie 12.6 Å apart. There, at one mean-value k-point, away from Γ, VASP relaxed eleven defect structures with PBEsol, and then, with r²SCAN+rVV10, the best at each charge that the defect held. A relaxation stops, often at its first step in the second functional, once it is predicted to gain under 4 meV more in the first or 8 meV in the second, and that gain is counted. One that runs out of steps may have up to 50 meV left. The size correction (after Kumagai and Oba) uses a static permittivity of 5.3 to 9.5 by axis.", "Only its likeliest places were calculated, so a lower one may have been missed. Only the nearest neighbours are listed, so longer bonds may be left out.", "The remaining notes are on the crystal's structure and ground state.", "The gap in r²SCAN+rVV10 is typically 20 to 30% too narrow, by our tests.", "With spin–orbit coupling a gap in r²SCAN+rVV10 is usually too narrow, so it needn't be nearer the real one than the gap without."], "caution": "Some of these results are doubtful; see the notes after them.", "values": {"host_band_gap_eV": 2.66, "stable_charges": [1, -1], "further_charges_may_be_stable": true, "transition_levels": [{"charges": "+1/-1", "above_valence_band_eV": 1.27, "below_conduction_band_eV": 1.38}]}, "structure": {"cell": {"a": 6.719, "b": 8.348, "c": 6.688}, "sites": [["Rb", "4c", 0, 0.3686, 0.25], ["Au", "4a", 0, 0, 0], ["Se", "4c", 0, 0.788, 0.25]], "relaxed_in": "r²SCAN+rVV10", "starting_structure": "a measured one from the Crystallography Open Database"}, "ground_state": {"method": "r²SCAN+rVV10", "program": "our DFT code", "energy_above_hull_meV_per_atom": 0, "magnetic_order": "none"}, "notes_on_the_results": {"notes": ["VASP then ran HSE06 on four of the defect's structures and on the perfect cell, with the atoms held. Those are the states that were stable in r²SCAN or might become so, and the hybrid hasn't tested any other charge. The valence-band top is the perfect cell's highest level, moved by r²SCAN's step from its k-point to the true top, and the gap of 2.7 eV is HSE06's by our DFT code. These values leave out spin–orbit coupling, which narrows the ground state's gap by 0.10 eV.", "As the Fermi level rises through the gap, the defect's charge goes from +1 to −1. (+1/−1) lies 1.27 eV above the valence-band top and 1.38 eV below the conduction-band bottom. It takes more than one electron at once, but there the charge 0 lies 0.01 eV higher, so near that a negative U isn't shown.", "Counting from the valence-band top, the study from r²SCAN+rVV10's energies, in the same gap, has (+1/0) at 1.10 eV; (0/−1) at 1.20 eV.", "At a charge of +1, it has 1 Se at 1.57 Å. At a charge of −1, it has 1 Au at 1.60 Å, and one Au atom has moved 1.0 Å off its site.", "HSE06 often makes so wide a gap too narrow, by a few tenths of an eV or, in the widest, by over 2 eV, so levels may lie further from one edge or both than is given, and one just inside the true gap may be missed."]}, "run_times": {"this_property": ["Our DFT code, r²SCAN single point, 2 runs (6 atoms): 6 s (60 k-points) and 6 s (192 k-points) on 4 vCPUs (AMD EPYC).", "Our DFT code, r²SCAN single point with band energies, 4 runs (6 atoms, 60 k-points): from 6 s to 8 s (both of those: bands at 16 k-points) on 4 vCPUs (AMD EPYC), summing to 29 s.", "Our DFT code, HSE06 single point with band energies (6 atoms, 64 k-points, bands at 3 k-points): 50 s on 16 vCPUs (AMD EPYC).", "Our DFT code, r²SCAN single point with band energies (6 atoms, 108 k-points, bands at 4 k-points): 8 s on 4 vCPUs (AMD EPYC).", "Our DFT code, r²SCAN DFPT Γ-point phonons, permittivity and Born charges with their ground state (6 atoms, 72 k-points, further k-points of its own for the field's response): 24 s on 16 vCPUs (AMD EPYC).", "pydefect, finite-size charge corrections, 18 runs: 2 to 3 s each on 4 vCPUs, summing to 43 s.", "Its runs, timed or not, include those on the perfect crystal, and the semilocal search for the defect's structures."]}}